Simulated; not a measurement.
{"formula": "WMo2", "space_group": "P-3m1", "property": "electric field gradients and quadrupole couplings", "method": {"name": "r²SCAN", "program": "dft", "known_error": "In our tests on 74 crystals, 83 quadrupole couplings of various elements lay typically 10% from the measured ones, and within 25% four times in five, though small ones can be far off."}, "notes": ["The gradients are for atoms at rest. Vzz is the tensor's principal value of largest size. A coupling is the size of eQVzz/h, for the isotope's tabulated quadrupole moment Q (Stone, IAEA, INDC(NDS)-0833, 2021).", "Spin–orbit coupling is left out, which can move the gradients at and beside W. In our tests it moved some heavy elements' by next to nothing, and Bi's in Bi₂Se₃ by over half.", "We haven't compared a gradient at W with measurement, so the known error doesn't cover it."], "caution": "Some of these results are doubtful; see the notes after them.", "structure": {"cell": {"a": 4.464, "c": 2.734}, "sites": [["W", "1a", 0, 0, 0], ["Mo", "2d", "1/3", "2/3", 0.3354]], "relaxed_in": "r²SCAN", "starting_structure": "a calculated one from the Alexandria database"}, "values": {"sites": {"W": {"Vzz_1e21_V_per_m2": -1.98, "asymmetry": 0.0}, "Mo": {"Vzz_1e21_V_per_m2": 0.44, "asymmetry": 0.0, "Vzz_axis": "along c (towards a neighbouring Mo)", "isotope": "95Mo", "quadrupole_coupling_size_MHz": 0.235, "highest_NQR_line_MHz": 0.071}}}, "ground_state": {"method": "r²SCAN", "program": "dft", "energy_above_hull_meV_per_atom": 5, "magnetic_order": "none"}, "notes_on_the_results": {"notes": ["By Löwdin's projections, Mo's d orbitals hold 5.25 electrons, and dxy + dx²−y² − (dxz + dyz)/2 − dz² is +0.02, with z along the axis of Vzz. These counts move charge from anions to cations, so they compare only between sites with like neighbours, and to about 0.03 electron. A positive imbalance makes Vzz more positive, but uneven p orbitals, which aren't counted, often outweigh it.", "At W, a coarser mesh of k-points may change the gradient by up to a quarter, or by 0.04 × 10²¹ V/m² where it is small."]}, "run_times": {"this_property": ["r²SCAN single point with electric field gradients (3 atoms, 24,696 k-points): 12 s on 16 vCPUs (AMD EPYC).", "r²SCAN single point with electric field gradients (3 atoms, 7,776 k-points): 13 s on 4 vCPUs (AMD EPYC).", "r²SCAN single point (3 atoms, 4,608 k-points): 10 s on 4 vCPUs (AMD EPYC).", "Together these used 4.7 vCPU-minutes."]}}